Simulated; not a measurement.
{"fragment": "CoCp(CO)2", "formula": "CoC7H5O2", "abbreviations": {"Cp": "cyclopentadienyl, C5H5"}, "face": "CoSi₂(111)", "about": "Part of a network of reactions for the thermal atomic layer deposition of CoSi2 on itself. The slab was cut from the crystal at rev-vdW-DF2's lattice (a = 5.349 Å), and is 10.7 Å thick, with its lowest 50% of atoms held and Si outermost. In rev-vdW-DF2 it had the lowest surface energy of 18 endings of 9 low-index faces that aren't polar, each in its smallest cell, at chemical potentials midway between those of the film's equilibria with its two neighbouring solids. In rev-vdW-DF2's tests of this slab with Cl, CO and an adatom, a finer k-mesh than the energies' moved an energy of adsorption by up to 0.02 eV (1.6%), a wider cell (where the site was the same) by 0.01 eV (1.2%), and more held layers by 0.09 eV (7.5%), where the percentages are of those energies' mean size.", "method": "Plane-wave PAW DFT. rev-vdW-DF2 made the structures and vibrations, from starts that learned potentials proposed, and r²SCAN+rVV10, optB88-vdW and RPBE are single points on those structures. optB88-vdW is close kin to rev-vdW-DF2, so their agreement shows little, and RPBE has no dispersion, so it binds large fragments too weakly. A star marks what is adsorbed. Each fragment is alone in its cell on a clean face, where a film that grows is crowded and rough. Energies are electronic, with no zero-point energy unless they say so. The slab is Co48Si96, with its lowest 72 atoms held, in a cell of 1.49 nm² by 30 Å, with a dipole correction. Its k-mesh is 2×2 shifted for structures and 3×3 shifted for energies, which are extrapolated from a Gaussian smearing of 0.2 eV. Each energy had a search for lower electronic states. rev-vdW-DF2's also tested for a magnet, and the other methods have spin only where it found one. Free molecules and solids were relaxed in rev-vdW-DF2 too, in cells and meshes of their own, and each method has one cutoff for them and the slab. Atoms count as bonded within 1.22 times the sum of their covalent radii plus 0.1 Å, and hollows of different stacking aren't told apart. Wavenumbers are with the slab held still, so by the reduced mass the stretch of a bond to one of its atoms is too low, by up to about half where that atom is much the lighter.", "search": "The learned potential PET-MAD relaxed 112 starts, which were made by bringing the free molecule down onto the face, and as that could put its centre on the slab, 72 more that were docked. It then tried 96 changes to the lowest. Another learned potential relaxed 144 more starts. DFT relaxed 4 of the proposed structures.", "known_errors": ["Against 9 binding energies of H, O and small molecules on Ru, Rh and Ir, derived from measurements, the mean absolute error was 0.33 eV (29% of the mean size) in rev-vdW-DF2, 0.49 (43%) in r²SCAN+rVV10, 0.33 (29%) in optB88-vdW and 0.29 (25%) in RPBE. In rev-vdW-DF2, all of them were too strong. RPBE's error is mostly that of NH₃ and two alkanes, which it binds too weakly or not at all. In rev-vdW-DF2, 7 differences between them of over 0.2 eV (0.61 on average) were 25% off, and 100% had the right sign. So rev-vdW-DF2 missed our pass mark (0.2 eV and 25%, with differences under 50% off and 85% right in sign). Trends between faces are barely tested. No measured case had a halogen, a precursor or a large ligand, or was on Mo or a compound.", "In all 26 whole reactions that were checked against tabulated enthalpies (of metal halides, carbonyls and RuO₄), all four methods put the way from the gaseous precursor to the film too far uphill, by a mean 1.6 to 1.9 eV a molecule (47% to 57% of the mean size). Their spread doesn't show this error, and how it's shared among the steps is unknown.", "A random 75 early fragments were searched again, about three times as hard and from another seed. In rev-vdW-DF2 that found a state over 0.1 eV lower (3% of a mean formation energy) in 6 of them, by at most 0.8 eV. The larger ones among them had had about 50 to 65 starts on PET-MAD, where later ones have 112."], "adsorption_energy_eV": {"reaction": "CoCp(CO)2(g) → CoCp(CO)2*", "rev-vdW-DF2": -1.32, "r²SCAN+rVV10": -1.62, "optB88-vdW": -1.33, "RPBE": 0.05, "range": "1.67 eV, 155% of their mean size (0.30 eV without RPBE)", "signs": "differ, but only by RPBE's"}, "formation_energy_eV": {"reaction": "Co(solid) + 7 CH4(g) + 2 H2O(g) → CoCp(CO)2* + 13.5 H2(g)", "rev-vdW-DF2": 8.43, "r²SCAN+rVV10": 9.6, "optB88-vdW": 8.24, "RPBE": 10.5, "range": "2.26 eV, 25% of their mean size (1.36 eV without RPBE)", "signs": "agree"}, "desorption": {"about": "Whole, by detailed balance with an ideal gas, assuming that every collision sticks with no barrier, on 15 sites a nm². It may react sooner. The adsorbate's atoms vibrate harmonically on a rigid slab, with imaginary modes and those under 50 cm⁻¹ raised to that, which understates the entropy of what is loosely bound.", "°C": [200, 300, 400], "rev-vdW-DF2_zero_point_change_on_adsorbing_eV": 0.01, "free_energy_of_adsorption_at_10_Pa_eV": {"rev-vdW-DF2": [0.12, 0.41, 0.69], "r²SCAN+rVV10": [-0.19, 0.1, 0.39], "optB88-vdW": [0.11, 0.4, 0.69]}, "log10_rate_constant_per_s": {"rev-vdW-DF2": [5.0, 7.3, 8.9], "r²SCAN+rVV10": [1.8, 4.7, 6.6], "optB88-vdW": [5.0, 7.3, 8.9], "range": [3.2, 2.6, 2.3]}, "unbound_at_this_structure_or_too_weakly_bound_for_a_rate_in": ["RPBE"]}, "in_rev-vdW-DF2": {"bonded": "Co to 1 Co and 1 Si; C to 1 Co", "bonds_to_the_slab_Å": {"Co1–Si(s)": [2.36], "Co1–Co(s)": [2.67], "C12–Co(s)": [1.84]}, "own_bonds_Å": {"Co1–C2": 2.12, "Co1–C4": 2.15, "C2–C4": 1.43, "Co1–C6": 2.11, "C4–C6": 1.41, "Co1–C8": 2.09, "C6–C8": 1.45, "Co1–C10": 2.13, "C2–C10": 1.43, "C8–C10": 1.42, "Co1–C12": 2.03, "C12–O13": 1.19, "Co1–C14": 1.73, "C14–O15": 1.16}, "bader_charge_e": -0.21, "bader_charges_e": {"Co1": 0.5, "C2": -0.12, "C4": -0.07, "C6": -0.09, "C8": -0.1, "C10": -0.09, "C12": 0.65, "O13": -1.12, "C14": 0.94, "O15": -1.12}, "work_function_eV": {"clean": 5.15, "with_it": 4.38}, "d_band_centre_of_the_bonded_atoms_when_clean_eV": -1.25, "largest_move_of_a_slab_atom_Å": 0.58, "wavenumbers_cm-1": "45 58 63 74 100 109 124 158 173 237 311 325 363 375 415 453 502 524 559 567 577 812 817 825 832 852 907 919 985 1015 1045 1055 1117 1249 1342 1345 1405 1428 1746 1989 3108 3134 3141 3149 3161", "poses_and_their_eV_above_it_on_the_structures_mesh": [["Co to 1 Co and 1 Si; C to 1 Co", 0.0], ["Co to 1 Si; C to 1 Co and 1 Si; O to 1 Si", 0.15], ["Co to 1 Si; C to 1 Co and 2 Si; O to 1 Si", 0.15]], "structure_Å": "Co1 0.00 0.00 2.24; C2 -1.72 -1.12 2.79; H3 -2.59 -1.28 2.15; C4 -1.56 -0.05 3.72; H5 -2.26 0.76 3.88; C6 -0.29 -0.18 4.32; H7 0.15 0.50 5.05; C8 0.34 -1.37 3.79; H9 1.33 -1.74 4.04; C10 -0.56 -1.96 2.86; H11 -0.39 -2.86 2.28; C12 -0.84 1.74 1.61; O13 -1.22 2.59 2.35; C14 1.54 0.76 2.46; O15 2.54 1.23 2.78; Co(s) -0.61 1.13 -0.11; Si(s) 0.58 -0.89 0.13"}, "run_times": ["a search for a fragment's poses with the learned potential PET-MAD (159 atoms): 2,742 s on 16 vCPUs (AMD EPYC).", "relaxations with a learned potential, and not DFT (159 atoms): 41 s on one shared H100.", "rev-vdW-DF2 relaxation of a slab, 5 runs (144 to 159 atoms): 66 to 651 s each on 16 vCPUs (AMD EPYC).", "rev-vdW-DF2 single point on a slab, with a search for lower electronic states, 3 runs (144 to 159 atoms): 41 to 744 s each on 16 vCPUs (AMD EPYC).", "r²SCAN+rVV10 single point on a slab, with a search for lower electronic states, 2 runs (144 to 159 atoms): 256 to 505 s each on 16 vCPUs (AMD EPYC).", "optB88-vdW single point on a slab, with a search for lower electronic states, 2 runs (144 to 159 atoms): 76 to 152 s each on 16 vCPUs (AMD EPYC).", "RPBE single point on a slab, with a search for lower electronic states, 2 runs (144 to 159 atoms): 65 to 114 s each on 16 vCPUs (AMD EPYC).", "rev-vdW-DF2 force constants of an adsorbate by finite differences in the DFT code, 3 runs (159 atoms): 1,134 to 1,386 s each on 16 vCPUs (AMD EPYC)."]}